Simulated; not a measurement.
{"formula": "Fr2RbMnO4", "space_group": "Imm2", "property": "relaxed structure and formation energy", "method": {"name": "r²SCAN+U (U = 1.7 eV on Mn)", "program": "dft", "known_error": "On oxides and halides with a U in our tests, it missed measured formation enthalpies by 0.03 eV per atom and volumes by 1% on average."}, "notes": ["DFT took every step of the relaxation. No distortion of lower symmetry was looked for, except any that an order of spins or orbitals brings, so the crystal may be unstable against one.", "The values with spin–orbit coupling rest on a further run, with no atom moved and the spins started along c. All the others leave it out.", "The hull is built from a list of measured and predicted phases of these elements, in the same method. Most of those were relaxed by a learned potential and then loosely by DFT, which in a few left the potential's cell as it was.", "The energies of the metals with a U, and of O₂, F₂ and Cl₂, each have a shift that is fitted to measured formation enthalpies.", "A label such as O1 counts that element's sites, in the structure's order.", "The formation energy is relative to bcc Fr (a calculated form, as the solid has never been made), bcc Rb, Mn's fitted energy and O₂'s fitted energy.", "Our list of phases has no other structure of this formula, so none was compared.", "Nearly all the compounds of Fr from which the hull is built are copies of like elements' compounds, so a missing competing phase is likelier than usual.", "Francium has no stable isotope, so this crystal is radioactive.", "Its gap is called direct or indirect in the zone of the magnetic cell, which is twice as large as the crystal's primitive cell and folds its bands.", "In our tests on oxides, the gap in r²SCAN with a U missed measured ones by 0.5 eV on average, and was about as often too wide as too narrow.", "r²SCAN+U can choose the wrong magnetic order, or give one to a crystal that really has none."], "caution": "Some of these results are doubtful; see the notes after them.", "values": {"formation_energy_eV_per_atom": -1.711, "energy_above_hull_meV_per_atom": 17, "band_gap_eV": 2.33, "gap_is_direct": false, "least_direct_gap_eV": 2.36, "density_g_per_cm3": 5.66, "volume_Å3_per_atom": 23.85, "magnetic_order": "antiferromagnetic", "kind_of_order_is_decided_in_this_method": false, "net_moment_μB_per_formula_unit": 0.0, "formation_energy_with_spin_orbit_eV_per_atom": -1.715, "band_gap_with_spin_orbit_eV": 2.32, "dimensions_of_bonding": 3, "is_polar": true, "nearest_neighbours_Å": {"Mn–O": 1.7, "Rb–O": 2.65, "Fr–O": 2.98}, "neighbours": {"Fr": "7 O at 2.98 to 3.35 Å [1 more O at 4.05 Å]", "Rb": "4 O (2 at 2.65 and 2 at 2.93 Å) [RbO₄, all to one side, with angles of 84, 89 and 164°]", "Mn": "4 O at 1.70 Å [MnO₄ tetrahedron]", "O1": "1 Mn at 1.70 Å, 1 Rb at 2.65 Å and 4 Fr (2 at 3.13 and 2 at 3.30 Å)", "O2": "1 Mn at 1.70 Å, 1 Rb at 2.93 Å and 3 Fr (1 at 2.98 and 2 at 3.35 Å)"}, "shortest_distances_of_other_pairs_Å": {"Fr–Mn": 3.76, "Fr–Rb": 3.89}, "lowest_mixture_of_other_formulas": [{"formula": "Fr3MnO4", "space_group": "Imm2", "share_of_atoms": 0.667, "formation_energy_eV_per_atom": -1.697, "structure_is_by_analogy": true}, {"formula": "Rb3MnO4", "space_group": "Pnma", "share_of_atoms": 0.333, "formation_energy_eV_per_atom": -1.792, "structure_is_by_analogy": true}], "energy_above_that_mixture_meV_per_atom": 17}, "structure": {"cell": {"a": 6.461, "b": 8.625, "c": 6.847}, "sites": [["Fr", "4d", 0, 0.2438, 0], ["Rb", "2a", 0, 0, 0.5222], ["Mn", "2b", 0, 0.5, 0.4439], ["O", "4c", 0.2879, 0, 0.7972], ["O", "4d", 0, 0.336, 0.5804]], "relaxed_in": "r²SCAN+U (U = 1.7 eV on Mn)", "before_relaxation": {"source": "a guess, made by putting other elements into another crystal's structure, with its cell estimated from like compounds, by learned potentials and a fit to DFT's volumes", "space_group": "Imm2", "cell": {"a": 6.355, "b": 8.739, "c": 6.667}, "sites": [["Fr", "4d", 0, 0.2409, 0], ["Rb", "2a", 0, 0, 0.4886], ["Mn", "2b", 0, 0.5, 0.4398], ["O", "4c", 0.2809, 0, 0.7868], ["O", "4d", 0, 0.335, 0.5826]]}}, "notes_on_the_results": {"notes": ["The lowest orders that were compared lie within 1 meV per magnetic atom of each other, so in this method the crystal would order only below about 10 K, if at all, unless other pairs of spins couple more strongly.", "The relaxed crystal is itself among the listed phases, one built by analogy with a form of Cs₂RbMnO₄.", "The magnetic order is undecided, since the lowest states are too close to rank with confidence.", "The gap depends on the order: in r²SCAN+U and on the same k-points, another state, with a net moment of 2.0 μB per formula unit, has a gap that is 0.18 eV narrower.", "Occupations of the d shells' natural orbitals, out of 1 for each spin, with U = 1.7 eV on Mn: Mn, majority 0.99 × 2, 0.49, 0.48 × 2 and minority 0.39 × 2, 0.38, 0.26 × 2.", "The electrons with a U may settle in several states, and this is the lowest that a search found in this cell."]}, "run_times": {"relaxation_and_ground_state": ["r²SCAN+U single point, 12 runs: from 19 s (8 atoms, 48 k-points, light settings) to 2.0 min (16 atoms, 32 k-points, spin-polarised, light settings) on 4 vCPUs (Intel Xeon), summing to 12 min.", "r²SCAN+U single point (16 atoms, 96 k-points, spin-polarised): 80 s on 16 vCPUs (Intel Xeon).", "r²SCAN+U search for the lowest filling of the orbitals, 2 runs (spin-polarised, light settings): 12 s (8 atoms, 16 k-points) and 29 s (16 atoms, 8 k-points) on 4 vCPUs (Intel Xeon).", "r²SCAN+U relaxation (8 atoms, 4×4×4 k-mesh, spin-polarised, 8 steps): 4.1 min on 4 vCPUs (Intel Xeon).", "r²SCAN+U single point with band energies, 4 runs (16 atoms, 96 k-points, spin-polarised): from 1.8 min (bands at 44 k-points) to 3.6 min (bands at 35 k-points) on 16 vCPUs (Intel Xeon), summing to 9.8 min.", "r²SCAN+U single point with band energies (16 atoms, 18 k-points, bands at 11 k-points, spin-polarised): 2.9 min on 4 vCPUs (Intel Xeon).", "r²SCAN+U+SOC single point with band energies (16 atoms, 18 k-points, bands at 11 k-points): 3.2 min on 16 vCPUs (Intel Xeon).", "Together these used 5.1 vCPU-hours."]}}